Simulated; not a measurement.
{"formula": "ScMoF6", "space_group": "Fm-3m", "property": "surface energy and band edges", "of": {"face": "(1 1 0)", "termination": "half a plane of F, with ScMoF2 at 1.44 Å beneath it as cut"}, "method": {"name": "r²SCAN+U (U = 2.7 eV on Mo) on a slab, with HSE06 for the band edges that are marked so", "program": "dft", "known_error": "Magnets with a gap are untested, and on ten faces of other crystals ionisation energies were on average 0.8 eV too low in r²SCAN and 0.4 eV off in HSE06, and up to 1.7 and 1.1 too low. No slab in those tests had a U."}, "notes": ["Those differ slightly, which adds to the error of any difference between the runs, and can by itself fail a check.", "The slab was started in the crystal's magnetic order, and no other was tried at the face.", "The band edges are the crystal's own, and leave out the face's states in the gap.", "The moments are sizes, for each element's outermost atoms, however deep those lie. Each is within a sphere whose radius is about 0.4 of its atom's shortest bond, so a change in that bond at the face changes the value by that alone.", "The cut leaves half of one plane on each side, and a face that ends in a whole plane can have very different values.", "The cut breaks 4.3 Mo–F (2.06 Å) and 4.3 Sc–F (2.01 Å) bonds per nm², for the two new faces together.", "With a U, the d or f electrons at a face may have several states, and no other was sought.", "The slab is bare and stoichiometric. A learned potential (PET-OMat) chose its cut and starting positions, from which r²SCAN+U relaxed it, with its middle held. A reconstruction may have been missed.", "The remaining notes are on the crystal's structure and ground state.", "The gap in r²SCAN+U may be too narrow, but a U on Mo or W can also open a gap in a crystal that is really a metal.", "r²SCAN+U can choose the wrong magnetic order, or give one to a crystal that really has none."], "caution": "Some of these results are doubtful; see the notes after them.", "values": {"surface_energy_J_per_m2": 0.92, "ionisation_energy_eV": 8.12, "electron_affinity_eV": 3.98, "ionisation_energy_hse06_eV": 7.94, "electron_affinity_hse06_eV": 3.93, "gap_at_face_eV": 2.98, "filled_surface_states_above_valence_top_eV": 0.64, "empty_surface_states_below_conduction_bottom_eV": 0.53, "tensile_surface_stress_averaged_over_directions_N_per_m": -0.1, "outer_atoms_move_out_from_slab_middle_A": {"F": {"least": -0.16, "greatest": 0.37}}, "moment_within_spheres_of_topmost_atoms_μB": {"Mo": 1.52}, "their_moment_within_spheres_in_the_crystal_μB": {"Mo": 1.75}}, "structure": {"cell": {"a": 8.139}, "sites": [["Sc", "4a", 0, 0, 0], ["Mo", "4b", 0.5, 0.5, 0.5], ["F", "24e", 0.2471, 0, 0]], "relaxed_in": "r²SCAN+U (U = 2.7 eV on Mo)", "starting_structure": "a calculated one, made by putting other elements into a structure from the Materials Project or the Crystallography Open Database and relaxing it with the learned potential PET-OMat", "slab": {"atoms": 48, "thickness_A": 17.3, "surface_cell": {"a": 5.75, "b": 8.14, "gamma": 90.0}}}, "ground_state": {"method": "r²SCAN+U", "program": "dft", "energy_above_hull_meV_per_atom": 6, "magnetic_order": "antiferromagnetic"}, "notes_on_the_results": {"notes": ["Relaxing moves F atoms by up to 1.2 Å, so the values are of a face that has rearranged, and may no longer end as it was cut."]}, "run_times": {"this_property": ["The learned potential PET-OMat, first guess at the structure, which DFT may not use (16 atoms): 12 s on 4 vCPUs (AMD EPYC).", "The learned potential PET-OMat, screening and relaxations of candidate slabs, 3 runs (at most 96 atoms): from 90 s (1 face) to 7.7 min (8 faces) on 16 vCPUs (AMD EPYC), summing to 12 min.", "r²SCAN+U relaxation in a fixed cell, 5 runs (spin-polarised, cell with vacuum): from 23 s (32 atoms, 9 k-points, 5 steps) to 47 s (48 atoms, 6 k-points, 6 steps) on 16 vCPUs (AMD EPYC), summing to 3.2 min.", "r²SCAN+U single point, 6 runs (spin-polarised, cell with vacuum): from 16 s (32 atoms, 16 k-points) to 51 s (48 atoms, 12 k-points) on 16 vCPUs (AMD EPYC), summing to 2.8 min.", "r²SCAN+U single point, 4 runs (spin-polarised): from 9 s (16 atoms, 48 k-points) to 34 s (32 atoms, 9 k-points, cell with vacuum) on 4 vCPUs (AMD EPYC), summing to 71 s.", "r²SCAN+U single point with band energies, 2 runs (48 atoms, spin-polarised, cell with vacuum): 40 s (16 k-points, bands at 17 k-points) and 66 s (12 k-points, bands at 22 k-points) on 16 vCPUs (AMD EPYC).", "r²SCAN+U single point with band energies (16 atoms, 32 k-points, bands at 1 k-point, spin-polarised): 11 s on 4 vCPUs (Intel Xeon).", "HSE06 single point (16 atoms, 32 k-points, spin-polarised): 15 s on 16 vCPUs (AMD EPYC).", "PBEsol+U single point (16 atoms, 8 k-points, spin-polarised): 6 s on 4 vCPUs (AMD EPYC).", "HSE06 single point (16 atoms, 32 k-points, spin-polarised): 73 s on 16 vCPUs (AMD EPYC).", "HSE06 single point, 2 runs (32 atoms, spin-polarised, cell with vacuum): 56 s (9 k-points) and 82 s (6 k-points) on 16 vCPUs (AMD EPYC).", "Together these used 6.4 vCPU-hours.", "These runs were for 3 cuts of its faces together."]}}